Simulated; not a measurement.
{"formula": "KYS2", "space_group": "R-3m", "property": "infrared spectrum", "method": {"name": "r²SCAN+rVV10, from the harmonic vibrations at Γ and the Born charges, with the response to a field in r²SCAN", "program": "dft", "known_error": "In our tests of r²SCAN on 200 measured infrared and Raman lines of 41 crystals, half of the frequencies were within 1.6% and nine in ten within 7%, soft ones worst, but no intensity was compared with a measurement."}, "notes": ["By symmetry, the optical modes are A1g + Eg, seen in Raman spectra alone; and 2A2u + 2Eu, seen in infrared spectra alone.", "Only a few kinds of bond are examined in naming a mode's motion, so it may also stretch others.", "The lines are at their harmonic, transverse frequencies. Stability away from Γ wasn't calculated. Intensities are areas, averaged over directions and for a mole of the formula as it's written. A relative one has the largest as 100, and is null where symmetry forbids the line. Brackets give the direction of the field that is absorbed. Only the main shares of the kinetic energy are given.", "The remaining notes are on the crystal's structure and ground state.", "The gap in r²SCAN+rVV10 is typically 20 to 30% too narrow, by our tests."], "values": {"infrared_active_lines": 4, "strongest_line_cm-1": 200, "its_intensity_km_per_mol": 1236, "total_intensity_km_per_mol": 1539, "highest_polar_longitudinal_frequency_cm-1": 323, "lines": [{"frequency_cm-1": 112, "symmetry": "Eu (⊥ c)", "relative_intensity": 0, "raman_active": false, "kinetic_energy": "K 75%, Y 24%"}, {"frequency_cm-1": 175, "symmetry": "A2u (∥ c)", "relative_intensity": 9, "raman_active": false, "kinetic_energy": "K 79%"}, {"frequency_cm-1": 200, "symmetry": "Eu (⊥ c)", "relative_intensity": 100, "raman_active": false, "kinetic_energy": "S 66%, Y 29%", "motion": "stretches Y–S"}, {"frequency_cm-1": 215, "symmetry": "Eg", "relative_intensity": null, "raman_active": true, "kinetic_energy": "S 100%"}, {"frequency_cm-1": 272, "symmetry": "A2u (∥ c)", "relative_intensity": 15, "raman_active": false, "kinetic_energy": "S 53%, Y 46%", "motion": "stretches Y–S"}, {"frequency_cm-1": 277, "symmetry": "A1g", "relative_intensity": null, "raman_active": true, "kinetic_energy": "S 100%"}]}, "structure": {"cell": {"a": 4.025, "c": 21.805}, "sites": [["K", "3a", 0, 0, 0], ["Y", "3b", 0, 0, 0.5], ["S", "6c", 0, 0, 0.2348]], "relaxed_in": "r²SCAN+rVV10", "starting_structure": "a measured one from the Crystallography Open Database"}, "ground_state": {"method": "r²SCAN+rVV10", "program": "dft", "energy_above_hull_meV_per_atom": 0, "magnetic_order": "none"}, "notes_on_the_results": {"notes": ["The Born charges, as means over directions and each element's atoms, are 1.23 for K, 3.40 for Y and −2.31 for S. A line's dipole needn't follow from the mean Born charges, since their principal values run from 1.00 to 1.67 for K, from 1.90 to 4.15 for Y and from −2.58 to −1.78 for S."]}, "run_times": {"this_property": ["r²SCAN+rVV10 finite-difference Γ-point phonons with their ground state (4 atoms, 108 k-points): 15 s on 4 vCPUs (AMD EPYC).", "r²SCAN DFPT permittivity and Born charges with their ground state (4 atoms, 108 k-points, further k-points of its own for the field's response): 25 s on 4 vCPUs (AMD EPYC).", "Together these used 2.7 vCPU-minutes."]}}